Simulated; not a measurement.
{"material": "amorphous Ti₉₁Ta₉ oxide", "nominal_atomic_percent": {"O": 67.16, "Ta": 2.96, "Ti": 29.89}, "how_its_cells_were_made": "The learned potential PET-MAD-S 1.6 cooled 6 melts of about 99 atoms (starting temperature 2800 to 3200 K) at 62 to 70 K/ps, with its pressure corrected to DFT's, to 45% of their starting temperature, and then to 300 K in a few ps. VASP, in r²SCAN+rVV10 without spin, then relaxed each glass's atoms and volume at 0 K. Springs kept the hot anions from pairing. So fast a quench leaves more disorder than a real glass has, and the composition may really crystallise or unmix.", "cell": "Number 5 of 6. One cell's values scatter about the glass's.", "atoms_in_the_cell": {"O": 65, "Ta": 2, "Ti": 30}, "structure": {"method": "A learned potential's quench, last relaxed in r²SCAN+rVV10 by our DFT code.", "cubic_cell_side_angstrom": 10.325, "positions_angstrom": {"O": [[7.18, 9.57, 1.62], [5.64, 4.99, 2.81], [0.83, 4.83, 8.66], [6.22, 1.49, 0.84], [9.57, 6.04, 7.05], [7.38, 7.1, 1.67], [9.65, 7.66, 10.21], [3.72, 10.16, 5.03], [0.96, 10.1, 4.23], [6.33, 9.48, 9.42], [1.69, 4.62, 6.03], [8.84, 10.27, 9.89], [0.87, 4.51, 3.48], [9.35, 2.67, 3.85], [4.52, 7.29, 4.92], [8.71, 2.42, 9.58], [1.19, 3.01, 0.8], [4.69, 8.29, 7.32], [3.32, 2.73, 4.21], [5.85, 4.49, 0.1], [9.31, 8.34, 5.01], [5.95, 9.31, 3.63], [7.65, 1.93, 5.77], [9.52, 1.68, 1.6], [9.68, 9.44, 2.45], [9.74, 3.28, 6.7], [8.77, 5.34, 4.83], [8.45, 8.56, 7.58], [2.51, 9.98, 7.35], [3.06, 5.72, 2.74], [2.83, 8.51, 9.86], [6.5, 7.09, 9.33], [7.52, 3.97, 7.64], [5.18, 5.03, 7.8], [3.51, 0.59, 2.54], [0.95, 7.83, 7.9], [3.36, 2.09, 10.25], [0.71, 10.17, 9.07], [3.23, 4.84, 10.29], [4.77, 7.04, 1.02], [4.2, 3.26, 1.92], [1.92, 1.81, 6.0], [6.8, 4.06, 4.63], [8.35, 0.18, 4.18], [9.95, 0.33, 6.67], [2.95, 6.56, 7.3], [7.33, 0.81, 7.75], [8.5, 4.64, 2.15], [6.64, 9.36, 6.12], [9.6, 7.13, 2.72], [6.73, 6.75, 6.77], [1.58, 0.45, 0.94], [5.84, 1.82, 3.44], [0.29, 5.2, 1.05], [4.98, 2.62, 6.08], [5.79, 2.23, 8.87], [4.76, 9.49, 1.12], [3.07, 3.26, 7.96], [8.49, 5.21, 9.58], [1.26, 1.92, 3.06], [7.27, 7.15, 4.19], [0.69, 2.29, 8.76], [4.0, 4.89, 5.28], [1.98, 8.29, 2.43], [1.35, 6.99, 4.86]], "Ta": [[9.4, 3.83, 8.47], [2.81, 9.38, 1.22]], "Ti": [[2.61, 2.13, 1.76], [0.48, 8.22, 3.69], [5.12, 3.39, 3.88], [1.04, 6.0, 7.17], [1.12, 0.88, 7.46], [3.16, 3.31, 6.17], [4.64, 6.26, 6.51], [6.55, 8.42, 7.86], [4.27, 5.38, 1.49], [2.17, 5.46, 4.31], [6.43, 2.48, 7.13], [5.08, 2.77, 0.16], [5.68, 0.3, 2.4], [10.24, 3.68, 2.23], [10.26, 1.21, 10.24], [5.03, 8.95, 5.2], [7.35, 5.46, 3.4], [9.83, 8.74, 8.85], [2.45, 0.95, 4.4], [7.25, 0.84, 9.59], [8.05, 8.53, 2.96], [6.15, 8.15, 0.62], [9.2, 6.18, 0.97], [6.59, 5.26, 8.93], [8.62, 3.48, 5.23], [9.89, 0.81, 3.22], [2.2, 3.66, 9.5], [8.39, 6.93, 5.83], [8.23, 0.08, 6.01], [2.81, 8.38, 8.05]]}}, "density": {"method": "The volume that VASP's r²SCAN+rVV10 gave after the learned potential's quench.", "known_error": "It was 4% from the measured density (root mean square) in 45 oxide glasses and dense films.", "g_per_cm3": 4.28}, "thermal_conductivity": {"method": "Calculated by the harmonic theory of Allen and Feldman, in r²SCAN+rVV10 without spin, by our plane-wave PAW DFT code. That relaxed the cell's atoms again at its volume, to 0.003 eV/Å, and found its force constants by perturbation theory, at 500 eV and Γ. They were interpolated to 4×4×4 wavevectors, with the long-ranged forces of the Born charges. A mode's diffusivity sums its couplings to the others by the heat flux, and we gave that sum's delta function a Gaussian's standard deviation of 1.3 meV, which is four spacings of the lower half of the modes. The modes have Bose–Einstein statistics, and the structure is frozen at every temperature. Anharmonicity, the long free paths of sound waves, any electrons' heat and a film's interfaces are left out.", "known_error": "It usually reads low, and it failed its check on films. For about 55 bulk oxide glasses at room temperature, it gave a median 0.8 of the measured value, and 0.65 to 1.1 for eight in ten. About a quarter of those were measured as diffusivities, which we multiplied by our own heat capacities. For 19 oxide and nitride films the median was 0.8 too, but that range was 0.5 to 1.6, and it predicted the changes between one laboratory's films no better than assuming none. In–Zn and In–Ga–Zn oxides read 0.45 to 0.75, and no oxide of Hf or Zr could be checked. Other temperatures are nearly unchecked, and the cold values can be much lower still, as Si₃N₄'s was at 100 K.", "cautions": ["Some of these results are doubtful; see the notes after them."], "at_300_k_w_per_m_k": 1.19, "along_x_y_and_z_at_300_k_w_per_m_k": [1.16, 1.18, 1.25], "by_temperature_w_per_m_k": {"100 K": 0.528, "150 K": 0.779, "200 K": 0.964, "250 K": 1.1, "300 K": 1.19, "400 K": 1.32, "500 K": 1.39, "600 K": 1.43}, "notes_on_the_results": {"cautions": ["In this cell, some interpolated modes away from Γ are imaginary, and are left out."]}}, "dielectric_response": {"method": "Perturbation theory in r²SCAN+rVV10 by our DFT code, on a shifted 2×2×2 mesh, with the ions' part from the harmonic modes at Γ. One soft mode can dominate that part in a cell.", "known_error": "These weren't themselves checked against measurements. In 356 oxide cells both constants were a median 2% above those of a method in VASP, whose static constant erred by about 25% against measured oxides. That one was 1.6 to 1.8 times too high for five of nine films with much La or Zr, and only 0.4 to 0.6 of the four highest measured constants, those of Nb₂O₅, SrTa₂O₆, LaLuO₃ and a bismuth borate.", "electronic_dielectric_constant": 5.66, "static_dielectric_constant": 32.0, "mean_born_charges_e": {"O": -2.68, "Ta": 5.9, "Ti": 5.42}}, "run_times": ["r²SCAN+rVV10 relaxation, perturbation theory with a field and Allen–Feldman sums in our DFT code (97 atoms): 516 s on 16 vCPUs (AMD EPYC)."]}